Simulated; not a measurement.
{"material": "amorphous SiO₂", "defect": "interstitial Ag", "method": "These results are calculated by density functional theory, in the hybrid HSE06 unless a key names another functional. The film is modelled by 6 periodic cells, with no surface, which were chosen from 12 for a low energy, a wide gap and few dangling bonds. First the learned potential PET-MAD-S 1.6 quenched them from the melt at about 80 K/ps, with springs to keep hot anions from pairing. r²SCAN then aged each by keeping whichever of over 100 local disturbances lowered it, and r²SCAN+rVV10 relaxed it to zero stress. Plain r²SCAN then relaxed its atoms once more. Each site is a random hollow of a cell. The film only relaxes about the defect, and isn't melted or annealed with it, so an impurity that was there during growth may be bonded otherwise. The search can move the defect by a bond or more, and to another place at each charge. Our plane-wave PAW DFT code relaxed each charge at fixed volume and spin, first in r²SCAN (500 eV) from distorted starts and from the neighbouring charges' structures, and then in HSE06 (450 eV) from the best of those, at the k-point (¼, ¼, ¼), with Γ too for the band edges. Spin–orbit coupling and zero-point motion are left out. Charged cells have Kumagai and Oba's correction, and vertical levels that of Gake et al., both in our own code, with the film's dielectric constants from perturbation theory in r²SCAN, at Γ in one to three of its cells.", "known_error": "In our tests, mostly on vacancies, H and main-group guests in oxides and nitrides, a site's thermodynamic level in HSE06 moved by 0.05 eV in VASP at the same structures (root mean square), by 0.2 in a cell four times as large, and by 0.2 with 60% more starts, which moved a mean of six sites by 0.1. Most hardly moved, and a few by 1 eV or more. Those starts moved HSE06's vertical levels by 0.4 eV, and formation energies in both HSE06 and r²SCAN by 0.2, apart from two sites in Si₃N₄. Where we compared them, HSE06's gaps of such cells lay from about 1.5 eV under measured ones (SiO₂ and AlN) to about 1 over (Nb₂O₅), so whether a level near an edge is in a real film's gap isn't settled.", "check_against_measurements": "In HSE06, eleven vertical levels in amorphous oxides were 0.9 eV from measured absorption, photoemission and detrapping energies (root mean square), which misses our bar of 0.6, though an absorption also has the attraction that these leave out. The error in a change was 1.2 eV, against 2.1 for predicting none. HSE06's thermodynamic levels in two silicate glasses failed against redox potentials in melts: under 80% of pairs were in order, and changes were worse than predicting none. A melt compensates each charge and these cells don't, and the errors follow the defect's charge, by about 1 eV for each unit.", "warnings": ["Some of these results are doubtful; see the notes after them."], "definitions": "A level is the Fermi level at which two relaxed charges are equal in energy, whatever barrier lies between them. A vertical level keeps the atoms of its first charge, and has no attraction between electron and hole. Each method's edges are its own highest filled and lowest empty levels of the same cell with nothing added. They can be tail states, and they and the film's own traps can lie on the miscoordinated atoms that a fast quench leaves. U is the level at which a charge gains an electron less that at which it loses one. It is given only at sites where every carrier is on or beside the defect, and the spin on the Ag changes in both steps with no bond between anions made or broken, so its mean needn't be the difference of the mean levels. A carrier counts as spread if under about half of it lies in a sphere of 15 atoms' volume. So small a cell can't hold a shallow, hydrogen-like state. A state with no unpaired electron is spin-restricted. Each method has its own state of each charge, which is the lowest that it found, except that one with a spread carrier has to be 0.7 eV lower to count, and one with a carrier trapped elsewhere 0.5 eV. Charges that weren't tried can be lower, as the film itself can trap further carriers. A bond is any contact within 0.45 Å of the covalent radii's sum that no third atom bridges at over 80°. Formation energies have the Fermi level at the method's own valence edge, and exchange atoms with fcc Ag. They leave out what the glass itself gained, where undoing the defect shows a gain. If the Ag held all the change, its formal valence would be the charge. An atom's spin or share is that in its Voronoi cell.", "charges_tried": ["+2", "+1", "0", "−1"], "charges_left_out_as_too_large_for_the_cell": ["+3"], "site": "4 of 6", "place_angstrom": [3.65, 7.92, 9.84], "the_host_cells_atoms_by_number_of_bonds_in_r2scan": {"O": {"2": 72}, "Si": {"4": 36}}, "structure_before_relaxing_made_from_the_r2scan_host": {"lattice_angstrom": [[11.41, 0.223, 0.147], [0.223, 12.046, -0.093], [0.147, -0.094, 12.041]], "positions_angstrom": {"O1": [6.45, 6.72, 9.76], "O2": [2.23, 5.91, 9.3], "O3": [4.02, 2.93, 5.45], "O4": [10.4, 8.56, 7.47], "O5": [5.74, 7.65, 3.22], "O6": [7.11, 5.96, 4.76], "O7": [0.32, 7.21, 5.34], "O8": [8.82, 6.35, 10.98], "O9": [1.37, 2.46, 5.57], "O10": [2.19, 7.84, 0.59], "O11": [10.82, 7.59, 9.81], "O12": [8.54, 3.82, 3.38], "O13": [9.56, 9.75, 0.67], "O14": [0.62, 6.13, 2.06], "O15": [2.11, 3.49, 10.1], "O16": [2.99, 0.72, 0.73], "O17": [9.32, 1.79, 11.4], "O18": [7.53, 3.39, 10.34], "O19": [2.1, 5.39, -0.1], "O20": [8.38, 8.29, 9.2], "O21": [4.98, 0.57, 4.84], "O22": [0.73, 9.84, 1.33], "O23": [10.17, 10.09, 9.67], "O24": [11.16, 5.97, 7.54], "O25": [3.62, 11.52, 2.97], "O26": [10.0, 3.88, 6.52], "O27": [7.49, 8.54, 4.92], "O28": [10.43, 8.42, 2.69], "O29": [8.2, 3.86, 0.78], "O30": [3.13, 5.92, 2.19], "O31": [2.86, -0.24, 10.22], "O32": [2.95, 11.1, 7.57], "O33": [11.42, 5.29, 10.76], "O34": [10.65, 7.32, 0.34], "O35": [8.27, 2.16, 5.46], "O36": [7.47, 8.48, 11.68], "O37": [3.11, 10.21, 0.08], "O38": [9.35, 5.94, 2.15], "O39": [6.85, 1.59, 12.06], "O40": [8.44, 2.44, 8.03], "O41": [0.8, 11.22, 8.96], "O42": [5.89, 10.27, 3.75], "O43": [2.76, 7.3, 4.4], "O44": [5.35, 11.64, 11.32], "O45": [9.19, 6.81, 5.99], "O46": [11.1, 11.71, 11.49], "O47": [2.26, 4.69, 4.49], "O48": [6.73, 4.58, 8.16], "O49": [2.59, 4.38, 7.09], "O50": [1.54, 11.88, 5.49], "O51": [7.61, 9.15, 2.22], "O52": [5.39, 0.44, 1.81], "O53": [3.8, 2.08, 2.99], "O54": [6.28, 2.6, 3.87], "O55": [11.81, 1.99, 10.95], "O56": [10.29, 11.2, 2.79], "O57": [11.46, 3.49, 8.66], "O58": [3.84, 10.42, 5.31], "O59": [6.74, 5.4, 2.25], "O60": [1.11, 9.35, 10.81], "O61": [11.14, 1.33, 4.03], "O62": [2.44, 7.03, 6.97], "O63": [10.72, 1.42, 1.46], "O64": [1.68, 9.3, 5.96], "O65": [4.7, 5.42, 4.09], "O66": [1.8, 1.4, 8.53], "O67": [9.22, 4.8, 8.84], "O68": [4.54, 5.96, 8.07], "O69": [8.6, 1.27, 3.06], "O70": [7.46, 11.13, 0.4], "O71": [6.77, 7.05, 7.12], "O72": [10.57, 1.37, 6.57], "Si73": [7.89, 2.45, 3.93], "Si74": [8.23, 4.77, 2.11], "Si75": [3.82, 0.72, 2.11], "Si76": [6.12, 0.23, 0.39], "Si77": [1.97, 6.35, 1.17], "Si78": [8.0, 2.65, 11.69], "Si79": [2.95, 5.78, 7.85], "Si80": [3.76, 11.54, 11.54], "Si81": [0.41, 1.15, 5.37], "Si82": [2.25, 11.88, 8.77], "Si83": [7.95, 3.77, 8.85], "Si84": [1.83, 7.72, 5.65], "Si85": [2.46, 10.69, 6.08], "Si86": [10.61, 7.2, 6.61], "Si87": [1.05, 2.46, 9.49], "Si88": [10.56, 6.99, 1.92], "Si89": [4.66, 11.19, 4.19], "Si90": [10.52, 4.55, 7.9], "Si91": [2.54, 3.59, 5.66], "Si92": [7.95, 9.63, 0.71], "Si93": [9.93, 8.66, 9.0], "Si94": [10.43, 6.55, 10.97], "Si95": [10.15, 0.79, 2.86], "Si96": [11.5, 10.68, 10.33], "Si97": [10.6, 9.87, 1.92], "Si98": [6.05, 6.09, 3.54], "Si99": [10.74, 1.23, 11.89], "Si100": [1.75, 9.32, 0.18], "Si101": [3.17, 5.84, 3.8], "Si102": [6.7, 8.92, 3.54], "Si103": [7.73, 7.46, 10.43], "Si104": [1.66, 4.98, 10.49], "Si105": [4.8, 2.09, 4.31], "Si106": [9.32, 2.41, 6.65], "Si107": [7.63, 7.13, 5.74], "Si108": [6.13, 6.09, 8.27], "Ag109": [3.65, 7.92, 9.84]}}, "gap_in_hse06_ev": 7.47, "gap_in_r2scan_ev": 6.37, "levels": [{"charges": "+2/+1", "above_valence_edge_in_hse06_ev": -0.51, "below_conduction_edge_in_hse06_ev": 7.99, "above_valence_edge_in_r2scan_ev": -0.73, "notes_on_hse06": ["Here it lies below the valence edge, so charge +2 is at best metastable.", "Here a carrier lies mainly on the film's atoms beyond the defect's first neighbours at charge +2, in a trap that the film has anyway or that the defect made."]}, {"charges": "+1/0", "above_valence_edge_in_hse06_ev": 4.62, "below_conduction_edge_in_hse06_ev": 2.85, "above_valence_edge_in_r2scan_ev": 3.92}, {"charges": "0/−1", "above_valence_edge_in_hse06_ev": 6.24, "below_conduction_edge_in_hse06_ev": 1.23, "above_valence_edge_in_r2scan_ev": 5.05}], "vertical_levels": [{"from_charge": "+1", "to_charge": "0", "above_valence_edge_in_hse06_ev": 6.01, "below_conduction_edge_in_hse06_ev": 1.46}, {"from_charge": "0", "to_charge": "+1", "above_valence_edge_in_hse06_ev": 3.07, "below_conduction_edge_in_hse06_ev": 4.4}, {"from_charge": "0", "to_charge": "−1", "above_valence_edge_in_hse06_ev": 7.21, "below_conduction_edge_in_hse06_ev": 0.26}, {"from_charge": "−1", "to_charge": "0", "above_valence_edge_in_hse06_ev": 4.01, "below_conduction_edge_in_hse06_ev": 3.46}], "u_by_charge_in_hse06_ev": {"0": 1.61}, "states_in_hse06": [{"charge": "+2", "unpaired_electrons": 1, "carriers": "some trapped elsewhere in the film", "formation_energy_in_r2scan_ev": -0.52, "correction_included_in_hse06_ev": 1.87, "bonds_of_the_added_Ag": "O at 2.42, O at 2.46 Å", "atoms_with_most_spin": [{"atom": "O13", "spin": 0.58, "from_the_added_atom_angstrom": 7.7, "bonds": "Si at 1.72, Si at 1.74 Å"}, {"atom": "O34", "spin": 0.29, "from_the_added_atom_angstrom": 6.4, "bonds": "Si at 1.66, Si at 1.67 Å"}], "other_minima": [{"uncorrected_energy_over_this_in_hse06_ev": 0.16, "unpaired_electrons": 1}], "unpaired_electrons_tried_in_either_method": [1], "starts": {"HSE06": 3, "r²SCAN": 20}, "largest_force_ev_per_angstrom": 0.05, "relaxed_positions_of_atoms_that_moved_over_0.15_angstrom": {"O13": [9.62, 9.61, 0.65], "O14": [0.52, 6.11, 1.86], "O16": [3.17, 0.73, 0.66], "O19": [2.28, 5.43, -0.12], "O31": [3.04, -0.22, 10.16], "O33": [11.5, 5.47, 10.96], "O34": [10.49, 7.58, 0.37], "O44": [5.49, 11.5, 11.33], "O52": [5.51, 0.33, 1.82], "O53": [3.96, 2.11, 2.87], "O70": [7.62, 11.08, 0.42], "Ag109": [4.58, 3.92, 13.49]}}, {"charge": "+1", "unpaired_electrons": 0, "carriers": "on or beside the defect", "lowest_of_the_charges_tried_at_fermi_levels": "below 4.62 eV", "formation_energy_in_r2scan_ev": -1.25, "correction_included_in_hse06_ev": 0.64, "bonds_of_the_added_Ag": "O at 2.45, O at 2.47 Å", "other_minima": [{"uncorrected_energy_over_this_in_hse06_ev": 0.22, "unpaired_electrons": 0}], "unpaired_electrons_tried_in_either_method": [0, 2], "starts": {"HSE06": 4, "r²SCAN": 17}, "largest_force_ev_per_angstrom": 0.009, "relaxed_positions_of_atoms_that_moved_over_0.15_angstrom": {"O53": [3.92, 2.12, 2.9], "Ag109": [4.73, 3.91, 13.52]}}, {"charge": "0", "unpaired_electrons": 1, "carriers": "on or beside the defect", "lowest_of_the_charges_tried_at_fermi_levels": "above 4.62 eV and below 6.24 eV", "formation_energy_in_r2scan_ev": 2.67, "bonds_of_the_added_Ag": "none", "atoms_with_most_spin": [{"atom": "Ag109", "spin": 0.8}], "unpaired_electrons_tried_in_either_method": [1], "starts": {"HSE06": 1, "r²SCAN": 29}, "largest_force_ev_per_angstrom": 0.007, "relaxed_positions_of_atoms_that_moved_over_0.15_angstrom": {"Ag109": [6.76, 11.39, 7.93]}}, {"charge": "−1", "unpaired_electrons": 0, "carriers": "on or beside the defect", "lowest_of_the_charges_tried_at_fermi_levels": "above 6.24 eV", "formation_energy_in_r2scan_ev": 7.71, "correction_included_in_hse06_ev": 0.15, "bonds_of_the_added_Ag": "Si at 2.45 Å", "other_minima": [{"uncorrected_energy_over_this_in_hse06_ev": 0.09, "unpaired_electrons": 0}], "unpaired_electrons_tried_in_either_method": [0], "starts": {"HSE06": 2, "r²SCAN": 27}, "largest_force_ev_per_angstrom": 0.027, "relaxed_positions_of_atoms_that_moved_over_0.15_angstrom": {"O1": [6.71, 6.28, 9.52], "O4": [10.1, 8.59, 7.52], "O5": [5.88, 7.71, 3.02], "O6": [7.23, 5.98, 4.51], "O7": [0.29, 7.37, 5.48], "O11": [10.62, 7.63, 9.81], "O12": [8.53, 3.77, 3.21], "O13": [9.77, 10.16, 0.87], "O17": [9.14, 1.57, 11.48], "O18": [7.5, 3.25, 10.21], "O20": [8.1, 8.32, 9.3], "O22": [0.87, 9.82, 1.5], "O32": [3.01, 11.33, 7.53], "O36": [8.11, 8.6, 11.75], "O39": [6.68, 1.66, 12.05], "O41": [0.93, 10.85, 8.89], "O46": [11.29, 11.8, 11.3], "O48": [6.7, 4.31, 7.86], "O51": [7.76, 9.39, 2.28], "O55": [11.56, 2.24, 11.08], "O56": [10.53, 11.2, 3.11], "O59": [6.68, 5.34, 2.11], "O60": [0.98, 9.26, 10.94], "O61": [11.24, 1.47, 3.98], "O64": [1.77, 9.33, 6.12], "O65": [4.74, 5.6, 4.05], "O66": [1.47, 1.32, 8.69], "O68": [4.58, 5.83, 7.98], "O71": [6.74, 6.86, 6.91], "Si83": [7.91, 3.68, 8.72], "Si87": [0.87, 2.51, 9.57], "Si92": [8.18, 9.82, 0.76], "Si93": [9.63, 8.68, 9.08], "Si94": [10.28, 6.61, 10.99], "Si97": [10.74, 9.93, 2.12], "Si98": [6.1, 6.15, 3.38], "Si103": [7.46, 7.41, 10.6], "Si108": [6.19, 5.87, 8.09], "Ag109": [5.26, 7.64, 11.67]}}], "notes_on_the_results": {"warnings": ["HSE06 often shares a hole between two O in silica, as at five of our six sites of Al there, where spin resonance finds it on one."]}}